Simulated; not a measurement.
{"title": "On amorphous GaF₃, Si(CH₃)₄ hands one CH₃ to one Ga atom, and leaves with one of the surface's halogen atoms", "sort": "barrier of a ligand exchange", "process": "A model of a step in thermal atomic layer etching. Materials and reagents are varied systematically, so this pair needn't be a known or workable etch.", "equation": "F* + Si(CH₃)₄ → CH₃* + SiF(CH₃)₃", "notation": "A star marks what is bound to the surface. Each gas is the one written molecule, though some would condense or form dimers, as those of Al and Ga do strongly.", "surface": "amorphous GaF₃. The reacting atom is one of the top Ga atoms, chosen for its low coordination. It starts with 5 F as neighbours, of which 1 F is terminal. Only paths that hand the ligand to that atom were searched.", "series": [{"series": "On fluorides and fluorinated surfaces, Si(CH₃)₄ hands one CH₃ to a metal atom, and leaves with one of the surface's halogen atoms", "what_changes": "the surface", "here": "amorphous GaF₃"}, {"series": "On surfaces of GaF₃, Si(CH₃)₄ hands one CH₃ to a metal atom, and leaves with one of the surface's halogen atoms", "what_changes": "the face or the site", "here": "amorphous GaF₃"}, {"series": "On amorphous GaF₃, a reagent hands one CH₃ to one Ga atom, and leaves with one of the surface's halogen atoms", "what_changes": "the reagent", "here": "Si(CH₃)₄"}, {"series": "On amorphous GaF₃, Si(CH₃)₃L hands one L to one Ga atom, and leaves with one of the surface's halogen atoms", "what_changes": "the ligand L", "here": "CH₃"}, {"series": "On amorphous GaF₃, SiL₄ hands one L to one Ga atom, and leaves with one of the surface's halogen atoms", "what_changes": "the ligand L", "here": "CH₃"}], "method": {"slab": "The slab is the lowest of 16 melts that were quenched within about 25 ps by the learned potential PET-MAD with D3(BJ). Both its sides were relaxed in r²SCAN+rVV10 before its lowest atoms were held. For this record DFT relaxed all but the 37 held atoms of the slab's 96 (Ga₂₄F₇₂), in a periodic cell of 11.80 by 11.80 Å at 90° (1.39 nm²) that is 27.5 Å high.", "dft": "Plane-wave PAW DFT, with a cutoff of 570 eV (around which the plane waves fade out), the Γ point alone, Gaussian smearing of 0.02 eV and a dipole correction. Each gas is one molecule in a box, at the same cutoff. Structures were converged on r²SCAN+rVV10's own forces, to 0.03 eV/Å unless a doubt says otherwise, by our optimiser, in which a learned potential only chooses the next point. Each energy is then a single point with a search for lower electronic states, magnetic ones included. The values in HSE06-D3(BJ), rev-vdW-DF2, RPBE and ωB97M-V are such single points on r²SCAN+rVV10's structures, and not those methods' own minima or saddles. RPBE has no dispersion term, so can put a state that dispersion binds, as it does a large adsorbed molecule, far too high.", "search": "Paths were searched with the potential PET-MAD (PET-MAD-S 1.6, learned from r²SCAN without spin), with D3(BJ) added. From 60 choices of reacting atoms it relaxed 196 poses with the bonds half made, tried to climb from 32 of them to saddles, and drove the bonds from 20 other starts, and found 34 paths, repeats included. The choices were of these sorts: Si goes to a terminal F of the same Ga atom; Si goes to a bridging F of the same Ga atom; Si goes to a bridging F that isn't bonded to that Ga atom; Si goes to a terminal F that isn't bonded to that Ga atom. 7 of the lowest paths were then tried in DFT. The record gives one that runs downhill from the gas if there is one, and otherwise the lowest, preferring those without side reactions. Each saddle has a negative curvature in DFT, and was followed down on both sides. A lower path, or another reaction altogether, may exist. Any barrier between the gas and the path's start wasn't searched for in DFT. Where a path's products lie above its saddle, it was ranked mostly by their energy in the potential. The potential also searched for deeper bound states, from about 30 starts in which the ligand had already passed. In r²SCAN+rVV10, none had a rise to the products over 0.1 eV above the path's largest.", "zero_point_terms": "They are harmonic, from the vibrations of 16 atoms at and around the reacting bonds, with all the others held. None is given for a value whose free molecule isn't wholly among those atoms.", "warnings": "The optimiser's points go through the program's interface for dynamics, which can warn of a trajectory's energy whenever the search jumps to an unrelated structure. A real change of electronic state at a given structure shows against its single point, and is then listed as a doubt."}, "known_errors": ["This sort missed our check against the temperatures at which chlorosilanes begin to exchange Cl for F on fluoride powders, which tests only an order. Over 14 cases, the path's highest point over the free reagent in r²SCAN+rVV10 put 16 of 22 like pairs (73%) in the measured order, where the mark was 75% and chance gives 50%. No other reagent or sort of surface was tested. Si(CH₃)₄, which doesn't react, lay above SiCl₄ on 5 of the 5 fluorides that have both values, where the mark was 5 of 6. No single step's measured barrier was found.", "A search with twice the effort and another seed led DFT to a highest saddle or a product over 0.1 eV lower in 8 of 28 repeated cases (by up to 1.19 eV), and to another sort of outcome in 3. On bare oxides alone, it found a lower one in 4 of 7. A finer k-mesh changed 14 cases' energies by 0.003 eV on average (0.4% of their mean size), and by at most 0.01.", "Molecules and crystals passed our check of the changes between like cases, against measured or tabulated enthalpies, which include the vibrations that these energies lack. r²SCAN+rVV10's mean errors, with their shares of the enthalpies' mean size, were 0.17 eV (5%) for 19 sublimations of halides, 0.10 eV (9%) for 13 gaseous dimers and adducts, 0.31 eV (33%) for 9 gas reactions that each exchange two to four F for Cl (half of it from InF₃ alone) and 0.33 eV (35%) for 4 reactions that form gaseous acetylacetonates. In the first two groups its values mostly lie above the enthalpies. On r²SCAN+rVV10's structures the four shares were 4, 8, 50 and 52% in HSE06-D3(BJ); 11, 10, 39 and 46% in rev-vdW-DF2; 43, 42, 41 and 53% in RPBE; 4, 5, 35 and 24% in ωB97M-V.", "Energies are electronic ones, extrapolated to no smearing, with no zero-point, thermal or entropy terms and no spin–orbit coupling. They hold for this slab and coverage, and the slab's size wasn't varied for this case."], "doubts": ["An amorphous surface has many unlike sites, and this is one site of one small model.", "Some of these results are doubtful; see the notes after them."], "reacting_bonds": {"site_and_mechanism": "Si goes to a terminal F that isn't bonded to that Ga atom", "bonds_to_form": ["C110–Ga78", "Si97–F38"], "bonds_to_break": ["Si97–C110"]}, "outcome": "One saddle was found on the path. The step's largest rise is from the path's end to the products apart.", "values": [{"quantity": "barrier", "definition": "The energy of the saddle less that of the adsorbed complex. The path itself starts 0.18 eV above the latter, and no barrier between those two was calculated.", "eV": {"r²SCAN+rVV10": 0.87, "HSE06-D3(BJ)": 1.07, "rev-vdW-DF2": 0.91, "RPBE": 1.31, "ωB97M-V": 0.94}, "agreement": "The slab's 4 methods with dispersion span 0.20 eV, or 23% of r²SCAN+rVV10's value.", "zero_point_term_to_add_eV": {"r²SCAN+rVV10": -0.01}}, {"quantity": "saddle's energy from the gas", "definition": "The energy of the saddle less that of the reactants apart. It's negative where the saddle lies below the gas's level.", "eV": {"r²SCAN+rVV10": 0.35, "HSE06-D3(BJ)": 0.49, "rev-vdW-DF2": 0.44, "RPBE": 1.57, "ωB97M-V": 0.4}, "agreement": "The slab's 4 methods with dispersion agree on the sign, and span 0.14 eV, or 40% of r²SCAN+rVV10's value. RPBE, without dispersion, has the same sign as r²SCAN+rVV10."}, {"quantity": "reverse barrier", "definition": "The energy of the saddle less that of the path's end.", "eV": {"r²SCAN+rVV10": 1.36, "HSE06-D3(BJ)": 1.37, "rev-vdW-DF2": 1.35, "RPBE": 1.21, "ωB97M-V": 1.42}, "agreement": "The slab's 4 methods with dispersion span 0.07 eV, or 5% of r²SCAN+rVV10's value.", "zero_point_term_to_add_eV": {"r²SCAN+rVV10": -0.03}}, {"quantity": "largest rise", "definition": "Each method's own largest rise from one state to a later one, between the reactants and the products, among the states that it calculated. In r²SCAN+rVV10 it's from the path's end to the products apart.", "eV": {"r²SCAN+rVV10": 1.4, "HSE06-D3(BJ)": 1.25, "rev-vdW-DF2": 1.08, "RPBE": 1.57, "ωB97M-V": 1.37}, "agreement": "The slab's 4 methods with dispersion span 0.32 eV, or 23% of r²SCAN+rVV10's value."}, {"quantity": "adsorption energy", "definition": "The energy of the adsorbed complex less that of the reactants apart. It's negative where the gas binds, before it reacts. Only places near the reacting sites were searched.", "eV": {"r²SCAN+rVV10": -0.53, "HSE06-D3(BJ)": -0.58, "rev-vdW-DF2": -0.47, "RPBE": 0.26, "ωB97M-V": -0.54}, "agreement": "The slab's 4 methods with dispersion agree on the sign, and span 0.11 eV, or 21% of r²SCAN+rVV10's value. RPBE, without dispersion, has the opposite sign to r²SCAN+rVV10."}, {"quantity": "reaction energy", "definition": "The energy of the products apart less that of the reactants apart. It's negative where the step releases energy. The surface after was relaxed from this path's end, and may not be in its lowest form.", "eV": {"r²SCAN+rVV10": 0.38, "HSE06-D3(BJ)": 0.37, "rev-vdW-DF2": 0.17, "RPBE": 0.31, "ωB97M-V": 0.35}, "agreement": "The slab's 4 methods with dispersion agree on the sign, and span 0.21 eV, or 55% of r²SCAN+rVV10's value. RPBE, without dispersion, has the same sign as r²SCAN+rVV10."}, {"quantity": "reaction energy before anything leaves", "definition": "The energy of the path's end less that of the reactants apart.", "eV": {"r²SCAN+rVV10": -1.01, "HSE06-D3(BJ)": -0.88, "rev-vdW-DF2": -0.91, "RPBE": 0.36, "ωB97M-V": -1.02}, "agreement": "The slab's 4 methods with dispersion agree on the sign, and span 0.14 eV, or 14% of r²SCAN+rVV10's value. RPBE, without dispersion, has the opposite sign to r²SCAN+rVV10."}, {"quantity": "desorption energy of what leaves", "definition": "The energy of the products apart less that of the path's end. It includes the surface's relaxation afterwards, and no barrier to it was searched for.", "eV": {"r²SCAN+rVV10": 1.4, "HSE06-D3(BJ)": 1.25, "rev-vdW-DF2": 1.08, "RPBE": -0.04, "ωB97M-V": 1.37}, "agreement": "The slab's 4 methods with dispersion agree on the sign, and span 0.32 eV, or 23% of r²SCAN+rVV10's value. RPBE, without dispersion, has the opposite sign to r²SCAN+rVV10."}, {"quantity": "reaction energy once the surface has settled", "definition": "The same equation's energy, with the surface after in the lowest form that a separate search found for the ligand on that atom. It was relaxed by DFT, at a cutoff of 570 eV throughout, and no path to it was calculated. This record's doubts don't cover that form.", "eV": {"r²SCAN+rVV10": -1.27, "rev-vdW-DF2": -1.33, "RPBE": -1.27, "HSE06-D3(BJ)": -1.27, "ωB97M-V": -1.32}, "agreement": "The slab's 4 methods with dispersion agree on the sign, and span 0.06 eV, or 5% of r²SCAN+rVV10's value. RPBE, without dispersion, has the same sign as r²SCAN+rVV10."}], "notes": ["Where two minima follow each other on the path, the saddle between them wasn't located. They can differ in conformation or in bonding.", "No rate is given, since the barrier or the vibrations that were calculated don't support one."], "states": {"about": "All of these are r²SCAN+rVV10's, unless a key names another method. An atom's number is its place in the cell, and a bonded neighbour is any atom within about 1.3 times the sum of the covalent radii, which at a saddle can be a mere contact. Energies count from the surface before the step, with any arriving gas far away. An imaginary wavenumber is from DFT's curvature along a direction that the optimiser's model gave, so its size is a lower limit. Stiff vibrations are the harmonic ones above 1300 cm⁻¹, of the atoms around the reacting bonds alone. A slab's gap and edges are those of the whole thin slab at its k-points, surface states and underside included, so they aren't the material's own. Where a molecule has no bound empty level, its LUMO is a state of its box. The dipole is the whole cell's, and is positive where its positive end is on top.", "in_order": [{"state": "the surface before the step", "is": "a minimum", "bonded_neighbours_Å": {"F38": "Ga95 1.74", "Ga78": "F61 1.71, F7 1.83, F3 1.85, F26 1.97, F21 2.09"}, "bader_charges_e": {"F38": -0.72, "Ga78": 2.18}, "gap_eV": {"r²SCAN+rVV10": 4.3, "HSE06-D3(BJ)": 5.83}, "band_edges_from_the_vacuum_eV": {"r²SCAN+rVV10": {"highest_filled": -9.67, "lowest_empty": -5.37}, "HSE06-D3(BJ)": {"highest_filled": -10.86, "lowest_empty": -5.03}}, "dipole_e_Å": -0.21}, {"state": "the arriving gas", "is": "a molecule of SiC₄H₁₂", "lengths_Å": {"Si97–C110": 1.87}, "stiff_vibrations_per_cm": [1454, 1455, 3019, 3096, 3097], "bonded_neighbours_Å": {"Si97": "C106 1.87, C110 1.87, C98 1.87, C102 1.87", "C110": "H111 1.09, H113 1.09, H112 1.09, Si97 1.87"}, "bader_charges_e": {"Si97": 2.94, "C110": -0.72}, "homo_lumo_gap_eV": {"r²SCAN+rVV10": 7.08, "HSE06-D3(BJ)": 7.36}}, {"state": "the adsorbed complex", "is": "a minimum off the path, the lowest that was found with the gas whole, which may lie at another site", "energy_eV": -0.53, "lengths_Å": {"Si97–C110": 1.87, "H112–F21": 2.51, "H105–F67": 2.59}, "stiff_vibrations_per_cm": [1458, 1459, 3019, 3092, 3106], "bonded_neighbours_Å": {"F21": "Ga93 1.84, Ga78 2.08", "F67": "Ga93 1.88, Ga95 1.95", "Si97": "C98 1.87, C106 1.87, C110 1.87, C102 1.88", "H105": "C102 1.09", "C110": "H112 1.09, H113 1.09, H111 1.09, Si97 1.87", "H112": "C110 1.09"}, "bader_charges_e": {"F21": -0.75, "F67": -0.75, "Si97": 2.94, "H105": -0.01, "C110": -0.74, "H112": 0.0, "sum over the atoms from the gas": 0.04}, "gap_eV": {"r²SCAN+rVV10": 2.18, "HSE06-D3(BJ)": 3.15}, "dipole_e_Å": -0.11}, {"state": "the path's start", "is": "a minimum", "energy_eV": -0.35, "lengths_Å": {"C110–Ga78": 3.44, "Si97–F38": 3.5, "Si97–C110": 1.88}}, {"state": "intermediate 1", "is": "a minimum", "energy_eV": -0.37, "lengths_Å": {"C110–Ga78": 2.39, "Si97–F38": 3.59, "Si97–C110": 1.93}, "other_bonds_since_the_reactants": "F21–Ga78 parted"}, {"state": "the saddle", "is": "a saddle", "energy_eV": 0.35, "lengths_Å": {"C110–Ga78": 2.0, "Si97–F38": 2.26, "Si97–C110": 2.57}, "angles_deg": {"Si97–C110–Ga78": 140, "C110–Si97–F38": 69}, "imaginary_wavenumber_per_cm": 104, "stiff_vibrations_per_cm": [1380, 1446, 2938, 3136, 3203], "bonded_neighbours_Å": {"F38": "Ga95 1.80, Si97 2.26", "Ga78": "F61 1.74, F7 1.98, F3 1.99, F26 2.02, C110 2.00", "Si97": "C98 1.84, C102 1.85, C106 1.86, F38 2.26", "C110": "H112 1.08, H111 1.09, H113 1.10, Ga78 2.00"}, "bader_charges_e": {"F38": -0.78, "Ga78": 1.94, "Si97": 2.85, "C110": -0.4}, "gap_eV": {"r²SCAN+rVV10": 3.52, "HSE06-D3(BJ)": 4.5}, "dipole_e_Å": 0.87, "other_bonds_since_the_reactants": "F21–Ga78 parted"}, {"state": "the path's end", "is": "a minimum", "energy_eV": -1.01, "lengths_Å": {"C110–Ga78": 1.93, "Si97–F38": 1.73, "Si97–C110": 4.06}, "stiff_vibrations_per_cm": [1457, 1465, 3073, 3159, 3219], "bonded_neighbours_Å": {"F38": "Si97 1.73, Ga95 1.95", "Ga78": "F61 1.74, F7 2.01, F26 2.08, F3 2.14, C110 1.93", "Si97": "F38 1.73, C102 1.84, C98 1.84, C106 1.85", "C110": "H113 1.08, H111 1.09, H112 1.09, Ga78 1.93"}, "bader_charges_e": {"F38": -0.85, "Ga78": 1.83, "Si97": 3.02, "C110": -0.36}, "gap_eV": {"r²SCAN+rVV10": 3.22, "HSE06-D3(BJ)": 4.24}, "dipole_e_Å": 0.5, "other_bonds_since_the_reactants": "F21–Ga78 parted"}, {"state": "the surface after the step", "is": "a minimum", "lengths_Å": {"C110–Ga78": 1.94}, "stiff_vibrations_per_cm": [1457, 1464, 3044, 3143, 3149], "bonded_neighbours_Å": {"Ga78": "F61 1.73, F7 2.07, F26 2.08, F3 2.12, C110 1.94", "C110": "H112 1.09, H113 1.09, H111 1.09, Ga78 1.94"}, "bader_charges_e": {"Ga78": 1.82, "C110": -0.36}, "gap_eV": {"r²SCAN+rVV10": 2.99, "HSE06-D3(BJ)": 4.01}, "band_edges_from_the_vacuum_eV": {"r²SCAN+rVV10": {"highest_filled": -8.31, "lowest_empty": -5.33}, "HSE06-D3(BJ)": {"highest_filled": -8.99, "lowest_empty": -4.98}}, "dipole_e_Å": -0.22, "other_bonds_since_the_reactants": "F21–Ga78 parted"}, {"state": "the leaving gas", "is": "a molecule of SiC₃H₉F", "lengths_Å": {"Si97–F38": 1.61}, "bonded_neighbours_Å": {"F38": "Si97 1.61", "Si97": "F38 1.61, C106 1.86, C98 1.86, C102 1.86"}, "bader_charges_e": {"F38": -0.88, "Si97": 3.06}, "homo_lumo_gap_eV": {"r²SCAN+rVV10": 7.31, "HSE06-D3(BJ)": 7.63}}]}, "structures": {"about": "Positions in Å of the reacting groups and the atoms that hold them, with the vacuum along +z. The minima and saddles are r²SCAN+rVV10's. The slab is periodic in its plane, so two bonded atoms may be printed a cell apart.", "the path's start": "F3 10.85 1.37 14.40; F7 8.51 0.85 12.62; F21 9.53 -0.86 14.23; F26 8.61 3.10 13.99; F38 10.25 5.93 14.58; F61 7.96 0.91 15.66; Ga78 9.02 1.21 14.34; Ga95 10.26 6.28 12.87; Si97 10.21 4.76 17.88; C98 11.66 5.92 17.64; H99 12.61 5.42 17.88; H100 11.71 6.25 16.60; H101 11.58 6.80 18.28; C102 8.60 5.64 17.50; H103 8.44 6.49 18.17; H104 8.61 6.02 16.47; H105 7.75 4.97 17.61; C106 10.19 4.14 19.64; H107 11.11 3.61 19.89; H108 10.09 4.96 20.35; H109 9.35 3.45 19.82; C110 10.39 3.30 16.71; H111 10.45 3.68 15.69; H112 11.30 2.73 16.91; H113 9.53 2.63 16.81", "the saddle": "F3 10.86 0.98 14.39; F7 8.52 1.24 12.97; F21 9.48 -1.39 14.40; F26 8.15 3.66 14.04; F38 10.02 5.84 14.49; F61 8.05 1.20 15.67; Ga78 9.19 2.04 14.65; Ga95 10.04 6.22 12.73; Si97 10.09 5.69 16.74; C98 11.54 6.81 16.51; H99 12.40 6.25 16.16; H100 11.33 7.61 15.81; H101 11.79 7.24 17.48; C102 8.36 6.32 16.56; H103 7.91 6.47 17.54; H104 8.35 7.27 16.01; H105 7.72 5.63 16.00; C106 10.29 4.79 18.35; H107 11.27 4.34 18.46; H108 10.18 5.54 19.14; H109 9.53 4.02 18.51; C110 10.30 3.38 15.65; H111 11.03 3.84 14.99; H112 10.73 2.89 16.51; H113 9.43 4.02 15.89", "the path's end": "F3 10.87 0.65 14.31; F7 8.55 1.22 12.92; F21 9.40 -1.52 14.34; F26 8.17 3.68 14.13; F38 9.87 6.00 14.61; F61 8.02 1.14 15.57; Ga78 9.24 1.98 14.66; Ga95 10.03 6.24 12.68; Si97 9.28 6.86 15.99; C98 10.67 7.98 16.44; H99 11.64 7.50 16.30; H100 10.64 8.91 15.87; H101 10.59 8.24 17.50; C102 7.71 7.67 15.47; H103 7.24 8.10 16.35; H104 7.87 8.48 14.76; H105 7.01 6.94 15.05; C106 8.96 5.56 17.26; H107 9.86 5.12 17.67; H108 8.43 6.05 18.09; H109 8.30 4.77 16.89; C110 10.65 3.10 15.36; H111 11.28 3.52 14.58; H112 11.27 2.49 16.02; H113 10.21 3.91 15.92"}, "notes_on_the_results": {"doubts": ["This path leaves the surface 1.65 eV above its lowest form, so its reaction energy, and any rise to its products, overstate what the exchange has to cost."]}, "run_times": ["search for a molecule's low forms with the learned potential OrbMol-v2, 2 runs (14 to 17 atoms): 22 to 34 s each on 8 vCPUs (AMD EPYC).", "search for the step's paths with the learned potential PET-MAD and D3(BJ) (113 atoms): 6,942 s on 16 vCPUs (AMD EPYC).", "r²SCAN+rVV10 relaxation, with the learned potential PET-MAD choosing the steps, 12 runs (96 to 113 atoms): 52 to 218 s each on 16 vCPUs (AMD EPYC, Intel Xeon).", "r²SCAN+rVV10 single point, with a search for lower electronic states, 16 runs (96 to 113 atoms): 61 to 212 s each on 16 vCPUs (AMD EPYC, Intel Xeon, Intel Xeon 6975P-C, Intel Xeon Platinum 8488C).", "r²SCAN+rVV10 relaxation of a molecule in the DFT code, with the learned potential PET-MAD choosing the steps, 3 runs (14 to 17 atoms): 24 to 67 s each on 8 vCPUs (AMD EPYC, Intel Xeon).", "r²SCAN+rVV10 single point of a molecule in the DFT code, with a search for lower electronic states, 5 runs (14 to 17 atoms): 28 to 73 s each on 8 vCPUs (AMD EPYC, Intel Xeon).", "r²SCAN+rVV10 search for saddles and their ends in the DFT code, with the learned potential PET-MAD choosing the steps (113 atoms): 2,327 s on 16 vCPUs (AMD EPYC).", "rev-vdW-DF2 single point of a molecule in the DFT code, with a search for lower electronic states, 4 runs (14 to 17 atoms): 20 to 50 s each on 8 vCPUs (AMD EPYC, Intel Xeon).", "RPBE single point of a molecule in the DFT code, with a search for lower electronic states, 4 runs (14 to 17 atoms): 11 to 31 s each on 8 vCPUs (AMD EPYC, Intel Xeon).", "HSE06-D3(BJ) single point of a molecule in the DFT code, with a search for lower electronic states, 3 runs (14 to 17 atoms): 30 to 91 s each on 8 vCPUs (AMD EPYC, Intel Xeon).", "ωB97M-V single point of a molecule in the DFT code, with a search for lower electronic states, 2 runs (14 to 17 atoms): 81 to 225 s each on 8 vCPUs (AMD EPYC, Intel Xeon).", "rev-vdW-DF2 single point, with a search for lower electronic states, 3 runs (96 to 99 atoms): 30 to 59 s each on 16 vCPUs (AMD EPYC).", "RPBE single point, with a search for lower electronic states, 3 runs (96 to 99 atoms): 46 to 73 s each on 16 vCPUs (Intel Xeon, Intel Xeon 6975P-C).", "HSE06-D3(BJ) single point, with a search for lower electronic states, 2 runs (96 atoms): 13 to 14 s each on one H100.", "ωB97M-V single point, with a search for lower electronic states, 2 runs (96 atoms): 29 s each on one H100.", "rev-vdW-DF2 single points on 4 structures in the DFT code, with a search for lower electronic states (113 atoms): 246 s on 16 vCPUs (Intel Xeon).", "RPBE single points on 4 structures in the DFT code, with a search for lower electronic states (113 atoms): 232 s on 16 vCPUs (Intel Xeon).", "HSE06-D3(BJ) single points on 4 structures in the DFT code, with a search for lower electronic states (113 atoms): 59 s on one H100.", "ωB97M-V single points on 4 structures in the DFT code, with a search for lower electronic states (113 atoms): 193 s on one H100.", "r²SCAN+rVV10 force constants by finite differences in the DFT code, 5 runs (96 to 113 atoms): 408 to 1,233 s each on 16 vCPUs (AMD EPYC, Intel Xeon).", "r²SCAN+rVV10 force constants by finite differences in the DFT code, 2 runs (14 to 17 atoms): 207 to 265 s each on 8 vCPUs (AMD EPYC, Intel Xeon).", "search for bound states with the learned potential PET-MAD and D3(BJ) (113 atoms): 429 s on 16 vCPUs (AMD EPYC).", "search for low forms with the learned potential PET-MAD and D3(BJ) (99 atoms): 1,371 s on 16 vCPUs (AMD EPYC).", "HSE06-D3(BJ) single point, with a search for lower electronic states (99 atoms): 361 s on 16 vCPUs (AMD EPYC).", "ωB97M-V single point, with a search for lower electronic states (99 atoms): 939 s on 16 vCPUs (AMD EPYC).", "r²SCAN+rVV10 relaxation of a molecule in the DFT code, with the learned potential OrbMol-v2 choosing the steps, 2 runs (14 to 17 atoms): 19 to 21 s each on 16 vCPUs (AMD EPYC).", "HSE06-D3(BJ) single point of a molecule in the DFT code, with a search for lower electronic states (17 atoms): 10 s on one H200.", "ωB97M-V single point of a molecule in the DFT code, with a search for lower electronic states, 2 runs (14 to 17 atoms): 18 s each on one H200.", "a run of the DFT code that needed more memory (14 atoms): 55 s on 8 vCPUs (AMD EPYC)."]}